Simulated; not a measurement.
{"formula": "CaGa2O4", "space_group": "Pna2_1", "property": "formation and cohesive energy", "units": {"formation energy": "eV per atom", "cohesive energy": "eV per atom"}, "notes": ["The measured volume is a single paper's, mostly at room temperature, and other papers' can differ from it by 1 or 2%.", "These energies are for 0 K, without zero-point motion, and without spin–orbit coupling unless their method names it.", "The starting structure is a measured one from the Crystallography Open Database, with 56 atoms in the primitive cell.", "A method without structure_from relaxed the crystal itself. Its time sums all of its runs on this crystal, with any search of magnetic orders. A method with structure_from starts from that ground state, whose runs its time leaves out, and so does one with relaxed_again_from, which then relaxes the crystal by its own method. Runs on elements and free atoms, which many crystals share, are mostly left out too. Machines differ, so like runs' times can differ severalfold. K-points are counted before symmetry."], "calculated": {"the local density approximation": [{"method": "LDA", "program": "dft", "notes": ["Its PAW files were made for PBE, and in tests two programs' LDA formation energies typically differed by 0.01 eV per atom, and by 0.02 in oxides."], "values": {"formation energy": -2.536}, "volume_above_measured_percent": -2.1, "vCPU_hours": 0.88, "longest_run": "LDA single point with band energies (56 atoms, 3×3×3 k-mesh, bands at 48 k-points): 88 s on 16 vCPUs (AMD EPYC)"}], "GGAs": [{"method": "BLYP", "program": "dft", "values": {"formation energy": -2.3}, "volume_above_measured_percent": 10.3, "vCPU_hours": 1.6, "longest_run": "BLYP single point with band energies (56 atoms, 3×3×3 k-mesh, bands at 47 k-points): 3.6 min on 16 vCPUs (AMD EPYC)"}, {"method": "PBE", "program": "dft", "values": {"formation energy": -2.215}, "volume_above_measured_percent": 6.8, "vCPU_hours": 1.1, "longest_run": "PBE single point (56 atoms, 54 k-points): 64 s on 16 vCPUs (Intel Xeon)"}, {"method": "PBEsol", "program": "dft", "values": {"formation energy": -2.291}, "volume_above_measured_percent": 2.1, "vCPU_hours": 1.1, "longest_run": "PBEsol relaxation (56 atoms, 3×3×3 k-mesh, 5 steps): 65 s on 16 vCPUs (AMD EPYC)"}, {"method": "revPBE", "program": "dft", "values": {"formation energy": -2.084}, "volume_above_measured_percent": 10.1, "vCPU_hours": 0.97, "longest_run": "revPBE single point with band energies (56 atoms, 3×3×3 k-mesh, bands at 47 k-points): 64 s on 16 vCPUs (AMD EPYC)"}, {"method": "RPBE", "program": "dft", "values": {"formation energy": -2.076}, "volume_above_measured_percent": 11.2, "vCPU_hours": 0.9, "longest_run": "RPBE single point (56 atoms, 3×3×3 k-mesh, spin-polarised): 60 s on 16 vCPUs (Intel Xeon)"}], "GGAs with dispersion forces": [{"method": "PBE+D3", "program": "dft", "values": {"formation energy": -2.283}, "volume_above_measured_percent": 3.7, "vCPU_hours": 0.83, "longest_run": "PBE+D3 single point with band energies (56 atoms, 3×3×3 k-mesh, bands at 48 k-points): 48 s on 16 vCPUs (AMD EPYC)"}, {"method": "revPBE+D3", "program": "dft", "values": {"formation energy": -2.216}, "volume_above_measured_percent": 3.9, "vCPU_hours": 1.1, "longest_run": "revPBE+D3 relaxation (56 atoms, 3×3×3 k-mesh, 5 steps): 63 s on 16 vCPUs (AMD EPYC)"}], "meta-GGAs": [{"method": "r²SCAN", "program": "dft", "values": {"formation energy": -2.459, "cohesive energy": 5.19}, "volume_above_measured_percent": 2.5, "vCPU_hours": 0.54, "H100_GPU_hours": 0.0012, "longest_run": "r²SCAN single point (56 atoms, 3×3×3 k-mesh, spin-polarised): 93 s on 4 vCPUs (AMD EPYC 9R45)"}, {"method": "r²SCAN+D3", "program": "dft", "values": {"formation energy": -2.494}, "volume_above_measured_percent": 1.2, "vCPU_hours": 1.1, "longest_run": "r²SCAN+D3 single point (56 atoms, 72 k-points): 80 s on 16 vCPUs (Intel Xeon)"}, {"method": "r²SCAN+D4", "program": "dft", "values": {"formation energy": -2.493}, "volume_above_measured_percent": 1.3, "vCPU_hours": 0.97, "longest_run": "r²SCAN+D4 single point (56 atoms, 72 k-points): 54 s on 16 vCPUs (Intel Xeon)"}, {"method": "r²SCAN+rVV10", "program": "dft", "values": {"formation energy": -2.503, "cohesive energy": 5.31}, "volume_above_measured_percent": 1.0, "vCPU_hours": 1.0, "longest_run": "r²SCAN+rVV10 single point with band energies (56 atoms, 3×3×3 k-mesh, bands at 48 k-points): 63 s on 16 vCPUs (AMD EPYC)"}], "hybrid functionals": [{"method": "B3LYP", "program": "dft", "values": {"formation energy": -2.447}, "volume_above_measured_percent": 6.6, "vCPU_hours": 1.5, "H100_GPU_hours": 0.0012, "longest_run": "r²SCAN single point (56 atoms, 3×3×3 k-mesh, spin-polarised): 93 s on 4 vCPUs (AMD EPYC 9R45)"}, {"method": "HSE06", "program": "dft", "values": {"formation energy": -2.323}, "volume_above_measured_percent": 3.7, "vCPU_hours": 1.4, "H100_GPU_hours": 0.0012, "longest_run": "r²SCAN single point (56 atoms, 3×3×3 k-mesh, spin-polarised): 93 s on 4 vCPUs (AMD EPYC 9R45)"}, {"method": "HSE06+D3", "program": "dft", "values": {"formation energy": -2.391}, "volume_above_measured_percent": 0.2, "vCPU_hours": 1.8, "longest_run": "r²SCAN+rVV10 single point with band energies (56 atoms, 3×3×3 k-mesh, bands at 48 k-points): 83 s on 16 vCPUs (Intel Xeon)"}, {"method": "HSEsol", "program": "dft", "values": {"formation energy": -2.396}, "volume_above_measured_percent": 0.4, "vCPU_hours": 6.7, "H100_GPU_hours": 0.0012, "longest_run": "HSEsol relaxation (56 atoms, 4 k-points, 5 steps): 13 min on 16 vCPUs (AMD EPYC)"}, {"method": "PBE0", "program": "dft", "values": {"formation energy": -2.34}, "volume_above_measured_percent": 3.6, "vCPU_hours": 1.7, "H100_GPU_hours": 0.0012, "longest_run": "r²SCAN single point with band energies (56 atoms, 3×3×3 k-mesh, bands at 47 k-points): 1.9 min on 16 vCPUs (Intel Xeon)"}, {"method": "r²SCAN0", "program": "dft", "values": {"formation energy": -2.503}, "volume_above_measured_percent": 1.2, "vCPU_hours": 1.9, "H100_GPU_hours": 0.0012, "longest_run": "r²SCAN0 relaxation (56 atoms, 4 k-points, 5 steps): 2.2 min on 16 vCPUs (AMD EPYC)"}, {"method": "r²SCANh", "program": "dft", "values": {"formation energy": -2.477}, "volume_above_measured_percent": 2.0, "vCPU_hours": 1.3, "H100_GPU_hours": 0.0012, "longest_run": "r²SCAN single point (56 atoms, 3×3×3 k-mesh, spin-polarised): 93 s on 4 vCPUs (AMD EPYC 9R45)"}]}}